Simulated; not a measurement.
{"formula": "BaV2TeO8", "space_group": "P2_1/c", "property": "point defect", "of": {"defect": "Te on V's site", "site": ["V", "4e", 0.494, 0.1595, 0.4124]}, "method": {"name": "r²SCAN supercell at one k-point, searched from several starting structures in PBEsol, relaxed in VASP, given its energies by single points in our DFT code, corrected for its size, and set against HSE06's band edges", "program": "VASP 6.6.1 for the supercells' structures, with our DFT code for their energies, our DFT code for the band edges and the permittivity, and pydefect 0.10.1 for the correction", "known_error": "This sort of defect wasn't checked systematically, but donors' levels deeper than 0.1 eV were 0.4 eV from measured ones on average, and anion vacancies' 0.6 eV; formation energies were 0.5 eV off for Schottky and Frenkel pairs, nearly all in halides, and a like calculation of neutral oxygen vacancies was 0.8 eV off. All those tests but the oxygen vacancies' had VASP's energies for the supercells, and not our DFT code's. The cells weren't relaxed again in our DFT code, which would usually change the energies only slightly."}, "notes": ["Charges from +1 to −1 were calculated, in a supercell of 96 atoms whose images lie 11.2 Å apart. There, at one mean-value k-point, away from Γ, VASP relaxed twelve defect structures with PBEsol, and then, with r²SCAN, the best at each charge that the defect held. A relaxation stops, often at its first step in the second functional, once it is predicted to gain under 4 meV more in the first or 8 meV in the second, and that gain is counted. One that runs out of steps may have up to 50 meV left. The size correction (after Kumagai and Oba) uses a static permittivity of 8 to 21 by axis. Of two sites it is on the one that is lowest at a charge of +1, by 0.54 eV in PBEsol. Its other charges were started only there, and on another site its levels may differ.", "Only the nearest neighbours are listed, so longer bonds may be left out. In such a compound of V, HSE06's gap may be too wide as well as too narrow, and the levels' depths err with it. The edges' error also passes into the formation energies of charged states, and of those with a shallow or localised carrier.", "The remaining notes are on the crystal's structure and ground state.", "In our tests on thirteen oxides of pentavalent V, the gap in r²SCAN was from 13% narrower than the measured one to 30% wider, and more often wider."], "caution": "Some of these results are doubtful; see the notes after them.", "values": {"host_band_gap_eV": 3.88, "stable_charges": [1], "further_charges_may_be_stable": true, "transition_levels": [], "formation_energy_with_fermi_level_at_valence_band_top_eV": {"+1": -0.45}, "formation_energy_with_fermi_level_in_mid_gap_eV": 1.49, "growth_for_these_energies": {"favours_the_defect": "most", "chemical_potentials_from_elements_at_0_K_eV": {"Te": -1.07, "V": -6.05}, "in_equilibrium_with": ["solid BaV₂O₆ from the Materials Project", "solid Ba₂V₄Te₃O₁₈", "solid Ba₂V₂TeO₁₀ (structure by analogy)"]}, "opposite_growth": {"chemical_potentials_from_elements_at_0_K_eV": {"Te": -0.33, "V": -5.14}, "in_equilibrium_with": ["solid BaV₂O₆ from the Materials Project", "solid Ba₂V₄Te₃O₁₈", "solid BaV₃O₈ from the Materials Project"], "adds_to_formation_energy_eV": 0.17}}, "structure": {"cell": {"a": 9.675, "b": 5.625, "c": 14.302, "beta": 111.8}, "sites": [["Ba", "4e", 0.2533, 0.1867, 0.161], ["V", "4e", 0.0185, 0.1508, 0.3649], ["V", "4e", 0.494, 0.1595, 0.4124], ["Te", "4e", 0.2161, 0.6666, 0.4079], ["O", "4e", 0.0674, 0.1277, 0.2662], ["O", "4e", 0.0749, 0.6202, 0.937], ["O", "4e", 0.1043, 0.0994, 0.941], ["O", "4e", 0.1638, 0.6712, 0.1733], ["O", "4e", 0.3457, 0.6126, 0.5439], ["O", "4e", 0.3626, 0.1372, 0.8595], ["O", "4e", 0.3737, 0.543, 0.9543], ["O", "4e", 0.487, -0.0103, 0.6807]], "relaxed_in": "r²SCAN", "starting_structure": "a measured one from the Crystallography Open Database"}, "ground_state": {"method": "r²SCAN", "program": "our DFT code", "energy_above_hull_meV_per_atom": 3, "magnetic_order": "none"}, "notes_on_the_results": {"notes": ["Aligned by the mean electrostatic potential, HSE06's valence-band top lies 0.50 eV below r²SCAN's, and its conduction-band bottom 0.56 eV above r²SCAN's, whose gap is 2.82 eV with the supercell's settings. These values leave out spin–orbit coupling, which hardly changes the ground state's gap. Unless it is said below, a deep level stays put while those edges move, so its depth changes by that edge's shift.", "The formation energies and levels are from single points in our DFT code with r²SCAN, at the same k-point, on the structures that VASP relaxed: the perfect cell's and the defect's at charges of +1, 0 and −1. The elements' energies are our DFT code's too, as the chemical potentials are. The structures, the spins, the orbitals that decide which states count and the relaxation that follows a capture are VASP's. So are r²SCAN's own gap and band edges above.", "At a charge of +1, it has 5 O at 1.80 to 1.94 Å, where V had 5 O at 1.64 to 1.97 Å. At a charge of −1, it has 4 O at 1.84 to 2.15 Å, where V had 5 O at 1.64 to 1.97 Å (of which 1 O is now 2.25 Å away), and lies 0.6 Å off the site.", "These energies put the crystal 3 meV per atom above its competing phases of other formulas, which is within the functional's error, so it is taken as level with them, which narrows the chemical potentials' range or fixes them.", "The following capture's numbers are only for information, and aren't settled, since the energy of one of its two charges isn't. At a charge of 0 the defect can capture an electron from the conduction-band bottom, which frees 1.95 eV. The atoms then move, by 6.3 amu^½ Å in mass-weighted distance, and give 1.31 eV to phonons, so the emission peaks at 0.64 eV. Of that relaxation, 0.28 eV is the correction for the cell's size, mostly for the ions' polarisation beyond it. The motion and its forces are only those within the cell. By the forces that set off that motion, the phonons' mean energy is 50 meV, and so the Huang–Rhys factor is 26. That makes the band 0.60 eV wide at half its height in the cold, and 0.70 eV at 300 K. The two states' parabolas cross 0.08 eV up, which is the classical barrier to capture without light. Any error in HSE06's gap passes into these energies. This capture is at the level (0/−1), 1.93 eV above the valence-band top and 1.95 eV below the conduction-band bottom. That isn't among the levels above, since the state at a charge of 0 misses being stable by 0.30 eV where it comes nearest. In that state, with one unpaired electron and 75% of the atoms' spin on one Te and three O, it has 5 O at 1.82 to 2.06 Å, where V had 5 O at 1.64 to 1.97 Å, and lies 0.3 Å off the site.", "At a charge of −1, but for the move of the conduction-band bottom to HSE06's, electrons are bound hardly more deeply than in the perfect crystal, if at all, and may lie on the host. So that charge isn't counted. Whether a charge more negative than +1 is stable isn't known, since that turns on an energy that this method can't give.", "These numbers aren't settled, and are only for information. With the Fermi level at the valence-band top, the formation energy came out at 2.07 eV at a charge of 0 and 4.00 eV at −1. Counted from the valence-band top, the runs put the level (+1/−1) at 2.23 eV.", "O₂ is taken as no richer than at 1000 K and 1 bar, and all else is at 0 K. With the Fermi level less than 0.45 eV above the valence-band top its energy is below zero, so it would form until it had pushed the Fermi level back."]}, "run_times": {"this_property": ["Our DFT code, r²SCAN single point (48 atoms, 12 k-points): 24 s on 4 vCPUs (AMD EPYC).", "Our DFT code, HSE06 single point with band energies (48 atoms, 12 k-points, bands at 1 k-point): 4.2 min on 32 vCPUs (AMD EPYC).", "Our DFT code, r²SCAN single point with band energies (48 atoms, 30 k-points, bands at 4 k-points): 15 s on 16 vCPUs (AMD EPYC).", "Our DFT code, r²SCAN DFPT Γ-point phonons, permittivity and Born charges with their ground state (48 atoms, 24 k-points, further k-points of its own for the field's response): 4.9 min on 16 vCPUs (AMD EPYC).", "pydefect, finite-size charge corrections, 13 runs: 2 to 3 s each on 4 vCPUs, summing to 32 s.", "Our DFT code, r²SCAN single point, 4 runs (96 atoms, 1 k-point): from 97 s (charged cell) to 4.2 min (spin-polarised) on 4 vCPUs (Intel Xeon), summing to 9.9 min.", "Its runs, timed or not, include those on the perfect crystal, and any on an element, but not those behind its hull of competing phases."]}}